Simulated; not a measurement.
{"material": "amorphous Sb₂₀Te₈₀", "nominal_atomic_percent": {"Sb": 20.0, "Te": 80.0}, "how_its_cells_were_made": "A learned potential (a NEP) cooled 6 melts of about 100 atoms (starting temperature 1200 K) at 0.7 to 2.1 K/ps, under 0.3 GPa, and another, PET-MAD, annealed them. VASP, in r²SCAN+rVV10 without spin, then relaxed each glass's atoms and volume at 0 K. The melts were cooled under a load, which was chosen to bring six trial glasses near their measured densities. So fast a quench leaves more disorder than a real glass has, and the composition may really crystallise or unmix.", "remarks": ["Some of these results are doubtful; see the notes after them."], "cell": "Number 1 of 5. One cell's values scatter about the glass's.", "atoms_in_the_cell": {"Sb": 20, "Te": 80}, "structure": {"method": "A learned potential's quench, last relaxed in r²SCAN+rVV10 by our DFT code.", "cubic_cell_side_angstrom": 15.351, "positions_angstrom": {"Sb": [[2.63, 11.06, 13.0], [14.59, 12.85, 14.92], [12.84, 6.58, 7.22], [2.42, 11.18, 5.65], [8.44, 6.66, 0.35], [15.1, 5.54, 0.41], [2.68, 2.99, 14.2], [8.0, 4.61, 4.2], [9.9, 2.64, 9.91], [5.07, 3.91, 10.83], [1.15, 9.94, 1.76], [10.08, 9.94, 6.69], [13.19, 1.24, 7.81], [13.57, 2.36, 12.4], [7.6, 11.22, 13.86], [0.51, 10.16, 9.31], [0.48, 1.8, 2.06], [0.74, 4.09, 9.48], [14.28, 8.88, 13.21], [2.33, 7.22, 11.47]], "Te": [[5.75, 7.93, 12.22], [2.15, 4.08, 1.89], [9.42, 8.83, 10.3], [7.17, 10.94, 11.09], [11.98, 0.23, 0.26], [0.52, 4.54, 13.1], [10.18, 6.87, 6.34], [12.7, 9.88, 8.07], [13.53, 12.72, 6.5], [9.76, 1.79, 13.91], [4.76, 3.64, 6.23], [11.21, 0.57, 11.77], [7.23, 6.34, 9.79], [11.05, 11.73, 3.05], [5.99, 2.07, 8.62], [15.02, 7.35, 10.57], [11.45, 10.79, 10.51], [6.3, 13.24, 5.11], [10.05, 13.59, 15.3], [12.74, 6.85, 14.67], [6.83, 4.51, 14.9], [8.01, 4.35, 7.97], [10.91, 1.63, 3.18], [10.15, 0.75, 7.6], [5.49, 9.96, 7.37], [0.59, 5.06, 6.83], [3.31, 13.61, 11.92], [1.1, 0.77, 14.83], [8.68, 15.3, 3.31], [10.63, 12.76, 5.71], [13.42, 4.17, 5.8], [6.74, 2.1, 4.82], [11.25, 11.71, 13.52], [8.27, 11.46, 2.32], [11.35, 6.73, 10.46], [7.18, 10.56, 5.0], [14.1, 8.66, 5.29], [13.51, 3.37, 1.3], [6.98, 7.93, 2.41], [4.9, 1.78, 1.53], [11.03, 8.99, 4.2], [1.11, 1.38, 8.52], [5.14, 11.71, 1.47], [3.58, 6.96, 4.62], [5.37, 9.71, 14.73], [0.04, 0.4, 11.02], [5.26, 5.73, 2.67], [14.02, 15.23, 5.41], [7.56, 13.87, 11.15], [5.67, 14.05, 13.24], [3.25, 15.14, 2.49], [3.36, 5.42, 9.1], [10.38, 3.35, 5.35], [3.69, 15.11, 5.29], [13.11, 14.38, 9.71], [15.19, 7.42, 3.0], [9.42, 4.33, 1.69], [0.08, 11.69, 11.84], [9.84, 9.43, 14.3], [10.19, 13.56, 8.82], [3.33, 1.83, 11.67], [12.99, 3.76, 10.04], [1.49, 8.25, 14.24], [7.48, 1.55, 11.14], [11.27, 4.25, 13.94], [13.88, 14.22, 1.95], [0.32, 11.7, 3.82], [1.97, 12.42, 0.23], [0.99, 12.67, 7.72], [7.18, 0.27, 0.95], [13.8, 10.32, 0.55], [4.64, 5.72, 13.54], [3.19, 9.63, 10.18], [3.99, 9.63, 3.02], [1.4, 8.66, 6.64], [2.37, 2.25, 5.7], [9.44, 5.31, 11.91], [6.56, 13.57, 7.92], [5.57, 7.35, 6.64], [4.21, 14.99, 8.53]]}}, "density": {"method": "The volume that VASP's r²SCAN+rVV10 gave after the learned potential's quench.", "known_error": "It was about 4% under the measured density in 32 chalcogenide glasses and films.", "g_per_cm3": 5.8}, "thermal_conductivity": {"method": "Calculated by the harmonic theory of Allen and Feldman, in r²SCAN+rVV10 without spin, by our plane-wave PAW DFT code. That relaxed the cell's atoms again at its volume, to 0.003 eV/Å, and found its force constants by perturbation theory, at 300 eV and Γ. They were interpolated to 4×4×4 wavevectors. The long-ranged forces of the Born charges are left out in this cell, where the filled and empty levels at that k-point, which may be a defect's, lie within 0.5 eV, and the levels there are smeared by 0.05 eV. A mode's diffusivity sums its couplings to the others by the heat flux, and we gave that sum's delta function a Gaussian's standard deviation of 0.26 meV, which is four spacings of the lower half of the modes. The modes have Bose–Einstein statistics, and the structure is frozen at every temperature. Anharmonicity, the long free paths of sound waves, any electrons' heat and a film's interfaces are left out.", "known_error": "It usually reads low, and it failed its check on changes. For about 35 chalcogenide glasses and films at room temperature, it gave a median of about 0.75 of the measured value, and 0.6 to 1.15 for eight in ten. Most bulk selenides read about 0.7, as did Ge₂Sb₂Te₅, the best-measured film, while one laboratory's films and two Te-rich glasses mostly read high. It followed the changes among bulk Ge–Ga–Se glasses, but among like tellurides it did worse than assuming none. Other temperatures are unchecked, and many such glasses soften or crystallise below 600 K.", "cautions": ["Some of these results are doubtful; see the notes after them."], "at_300_k_w_per_m_k": 0.16, "along_x_y_and_z_at_300_k_w_per_m_k": [0.154, 0.17, 0.156], "by_temperature_w_per_m_k": {"100 K": 0.15, "150 K": 0.156, "200 K": 0.158, "250 K": 0.159, "300 K": 0.16, "400 K": 0.16, "500 K": 0.161, "600 K": 0.161}, "notes_on_the_results": {"cautions": ["In this cell, some interpolated modes away from Γ are imaginary, and are left out."]}}, "notes_on_the_results": {"remarks": ["3 of the 6 melts showed Bragg peaks at first, and ended amorphous only when cooled again, faster.", "1 of the 6 melts ended with crystallites or stacked layers, and is left out."]}, "run_times": ["r²SCAN+rVV10 relaxation, perturbation theory and Allen–Feldman sums in our DFT code (100 atoms): 3,575 s on 16 vCPUs (AMD EPYC)."]}